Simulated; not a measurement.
{"formula": "TlIn3S5", "space_group": "C2/m", "property": "Bader charges", "method": {"name": "r²SCAN, with Bader's analysis of the density", "program": "our DFT code", "known_error": "In our tests on over 100 crystals, our DFT code's and VASP's mean charges of an element differed by 0.01 e in the median, and by about 0.3 e at most, in perchlorates, where our DFT code's match a calculation with all the electrons."}, "notes": ["Sites are numbered by element in the order of the structure's list, and are given only where an element's atoms differ by 0.05 e or more.", "A Bader charge is not an oxidation state: in a salt it's usually smaller, and in an alloy it also counts how the atoms share the space.", "Our own script averages the atoms' charges, and gives any maximum of the density on a bond between two like atoms of a non-metal or metalloid to those atoms.", "The values leave out spin–orbit coupling.", "The remaining notes are on the crystal's structure and ground state.", "The gap in r²SCAN is typically 20 to 30% too narrow, by our tests."], "values": {"mean_charges_e": {"Tl": 0.67, "In": 1.43, "S": -0.99}, "charges_of_unlike_sites_e": {"In1": 1.46, "In2": 1.45, "In3": 1.45, "In4": 1.39, "S1": -1.02, "S2": -1.01, "S3": -0.99, "S4": -0.97, "S5": -0.97}, "mean_basin_volumes_Å3": {"Tl": 33.2, "In": 15.6, "S": 27.7}}, "structure": {"cell": {"a": 20.585, "b": 3.86, "c": 12.926, "beta": 121.52}, "sites": [["Tl", "4i", 0.2372, 0, 0.2987], ["In", "2a", 0, 0, 0], ["In", "2c", 0, 0, 0.5], ["In", "4i", 0.3374, 0, 0.0986], ["In", "4i", 0.4537, 0, 0.6947], ["S", "4i", 0.0725, 0, 0.8894], ["S", "4i", 0.113, 0, 0.4498], ["S", "4i", 0.239, 0, 0.8709], ["S", "4i", 0.4128, 0, 0.8442], ["S", "4i", 0.4357, 0, 0.3435]], "relaxed_in": "r²SCAN", "starting_structure": "a measured one from the Crystallography Open Database"}, "ground_state": {"method": "r²SCAN", "program": "our DFT code", "energy_above_hull_meV_per_atom": 0, "magnetic_order": "none"}, "run_times": {"this_property": ["Our DFT code, r²SCAN single point with Bader charges (18 atoms, 120 k-points): 11 s on 16 vCPUs (AMD EPYC)."]}}